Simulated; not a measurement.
{"formula": "CdPdF6", "space_group": "R-3", "property": "orbital make-up of the electronic states", "method": {"name": "r²SCAN, with Löwdin's projections of the states", "program": "our DFT code", "known_error": "In our tests on 61 crystals, our DFT code and VASP agreed within 0.05 eV on a centre and 1 point on a share nine times in ten, but another choice of orbitals often changes a share by 10 to 60% of itself, and typically moves a centre by 0.1 eV, or by 0.3 for an early metal's d and 0.7 for a metal's p."}, "notes": ["Our DFT code projects the states on free atoms' orbitals, made orthogonal by Löwdin's method, and our own script averages over energy, so counts and shares are approximate.", "A shell's centre is the mean energy of the middle 80% of its filled states, over all its element's atoms, and its marks are the means around their 10% and 90% points. Its count includes its share of the bonds, so a formally empty shell has one too.", "What a shell has below the lowest energy that is counted, as in the 2s bands of N, O and F, is left out, so its count can be short.", "In our tests against measurement (in arXiv:1505.05245 and arXiv:2007.11150), r²SCAN put the d states of Zn and Cd 1.6 to 3.2 eV too high.", "Energies are from the valence-band top, and states are counted down to −12 eV, or −17 for Cd 4d. A shell may have gaps between its marks, so its centre is a mean and needn't be a level. Weight in a distant band can pull a mark far out, and the centre too.", "The shares of the highest filled and the lowest empty state are means over any states that are degenerate with them. Those within 0.3 eV can differ, since a flatter band nearby can outweigh that state.", "The rest of the states lies in shells that aren't named, such as most elements' outer s, or in no orbital, as between the atoms. Most metals' empty p shells aren't projected on, so their neighbours' counts and shares take in part of that weight.", "The remaining notes are on the crystal's structure and ground state.", "In our tests on compounds of Rh, Ir, Pd, Pt or Au with oxygen or a halogen, the gap in r²SCAN was typically 30 to 50% narrower than HSE06's, which may itself be too wide."], "structure": {"cell": {"a": 5.085, "c": 14.476}, "sites": [["Cd", "3a", 0, 0, 0], ["Pd", "3b", 0, 0, 0.5], ["F", "18f", 0.0217, 0.3673, 0.0892]], "relaxed_in": "r²SCAN", "starting_structure": "a calculated one from the Materials Project"}, "values": {"filled_shells": {"Cd 4d": {"electrons_per_atom": 9.9, "centre_eV": -5.35, "lower_mark_eV": -6.4, "upper_mark_eV": -3.0}, "Pd 4d": {"electrons_per_atom": 7.5, "centre_eV": -3.24, "lower_mark_eV": -6.0, "upper_mark_eV": -0.2}, "F 2p": {"electrons_per_atom": 5.6, "centre_eV": -2.65, "lower_mark_eV": -5.4, "upper_mark_eV": -0.8}}, "shares_within_0.3_eV_of_the_valence_band_top_percent": {"F 2p": 55, "Pd 4d": 41, "Cd 4d": 2, "the rest": 2}, "shares_within_0.3_eV_of_the_conduction_band_bottom_percent": {"Pd 4d": 51, "F 2p": 42, "the rest": 8}, "shares_of_the_highest_filled_state_percent": {"F 2p": 58, "Pd 4d": 39, "Cd 4d": 2, "the rest": 1}, "shares_of_the_lowest_empty_state_percent": {"Pd 4d": 49, "F 2p": 39, "the rest": 11}}, "ground_state": {"method": "r²SCAN", "program": "our DFT code", "energy_above_hull_meV_per_atom": 0, "magnetic_order": "none"}, "run_times": {"this_property": ["Our DFT code, r²SCAN single point with density of states (8 atoms, 6×6×6 k-mesh, 13×13×13 k-mesh for the density of states): 10 s on 16 vCPUs (AMD EPYC)."]}}